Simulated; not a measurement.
{"formula": "HfCo6P4", "space_group": "P-6m2", "property": "electric field gradients and quadrupole couplings", "method": {"name": "r²SCAN", "program": "dft", "known_error": "In our tests on 74 crystals, none a known magnet or with a U, 83 quadrupole couplings lay typically 10% from the measured ones, but small ones can be far off, and in four salts with nearly degenerate d orbitals Fe's Mössbauer splittings were mostly 1.6 to 3 times too large."}, "notes": ["The gradients are for atoms at rest. Vzz is the tensor's principal value of largest size. A coupling is the size of eQVzz/h, for the isotope's tabulated quadrupole moment Q (Stone, IAEA, INDC(NDS)-0833, 2021). A site's number counts its element's sites in the structure's order.", "Spin–orbit coupling is left out, which can move the gradients at and beside Hf. In our tests it moved some heavy elements' by next to nothing, and Bi's in Bi₂Se₃ by over half.", "The gradients are those of the magnetic state, whose order, uneven filling of the orbitals or slight distortion can give a site a gradient or an asymmetry that the structure's symmetry forbids. Where it makes a site's atoms differ, the largest is given. An NQR line leaves out the hyperfine field of that order, which would split it.", "The remaining notes are on the crystal's structure and ground state.", "r²SCAN puts the magnetic metals Cr, Fe and Co too low in energy beside many of their compounds, so one that has been made can seem unstable, most of all where that element is among its competing phases.", "r²SCAN can give a metal moments that are too large, or that the real one lacks, and can choose the wrong order."], "caution": "Some of these results are doubtful; see the notes after them.", "values": {"sites": {"Hf": {"Vzz_1e21_V_per_m2": -10.1, "asymmetry": 0.0, "isotope": "177Hf", "quadrupole_coupling_size_MHz": 826, "highest_NQR_line_MHz": 177}, "Co1": {"Vzz_1e21_V_per_m2": 2.75, "asymmetry": 0.57, "Vzz_axis": "at right angles to c", "isotope": "59Co", "quadrupole_coupling_size_MHz": 27.9, "highest_NQR_line_MHz": 5.78}, "Co2": {"Vzz_1e21_V_per_m2": 1.23, "asymmetry": 0.88, "Vzz_axis": "at right angles to c", "isotope": "59Co", "quadrupole_coupling_size_MHz": 12.5, "highest_NQR_line_MHz": 2.45}, "P1": {"Vzz_1e21_V_per_m2": -0.65, "asymmetry": 0.0}, "P2": {"Vzz_1e21_V_per_m2": 2.98, "asymmetry": 0.3}}}, "structure": {"cell": {"a": 6.46, "c": 3.451}, "sites": [["Hf", "1a", 0, 0, 0], ["Co", "3j", 0.5337, 0.4663, 0], ["Co", "3k", 0.1993, 0.8007, 0.5], ["P", "1c", "1/3", "2/3", 0], ["P", "3k", 0.812, 0.188, 0.5]], "relaxed_in": "r²SCAN", "starting_structure": "a calculated one, made by putting other elements into a structure from the Materials Project or the Crystallography Open Database and relaxing it with the learned potential PET-OMat"}, "ground_state": {"method": "r²SCAN", "program": "dft", "energy_above_hull_meV_per_atom": 41, "magnetic_order": "ferromagnetic"}, "notes_on_the_results": {"notes": ["By Löwdin's projections, Co1's d orbitals hold 7.99 electrons, and dxy + dx²−y² − (dxz + dyz)/2 − dz² is +0.07, with z along the axis of Vzz; Co2's d orbitals hold 8.00 electrons, and dxy + dx²−y² − (dxz + dyz)/2 − dz² is +0.10, with z along the axis of Vzz. These counts move charge from anions to cations, so they compare only between sites with like neighbours, and to about 0.03 electron. A positive imbalance makes Vzz more positive, but uneven p orbitals, which aren't counted, often outweigh it.", "At Hf, P1 and P2, a coarser mesh of k-points may change the gradient by up to a quarter, or by 0.04 × 10²¹ V/m² where it is small.", "Where the asymmetry is near 1, Vzz's sign and axis say little."]}, "run_times": {"this_property": ["r²SCAN single point with electric field gradients, 2 runs (11 atoms, spin-polarised): 56 s (896 k-points) and 1.7 min (1,800 k-points) on 16 vCPUs (AMD EPYC).", "r²SCAN single point (11 atoms, 896 k-points, spin-polarised): 56 s on 16 vCPUs (AMD EPYC).", "Together these used 58 vCPU-minutes."]}}